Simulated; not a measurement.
{"formula": "BiIrSe", "space_group": "P2_13", "property": "point defect", "of": {"defect": "Cl on Se's site"}, "method": {"name": "HSE06 supercell at one k-point, with the atoms held where r²SCAN left them after a search in PBEsol, and corrected for its size", "program": "VASP 6.6.1, with our DFT code for the band gap and the permittivities, and pydefect 0.10.1 for the correction", "known_error": "Twenty donors' levels were 0.13 eV from measured ones on average, but the eight deeper than 0.1 eV were 0.3 off and the worst 1.2."}, "notes": ["Charges from +1 to −1 were calculated, in a supercell of 48 atoms whose images lie 11.0 Å apart. There, at one mean-value k-point, away from Γ, VASP relaxed eight defect structures with PBEsol, and then, with r²SCAN, the best at each charge that the defect held. A relaxation stops, often at its first step in the second functional, once it is predicted to gain under 4 meV more in the first or 8 meV in the second, and that gain is counted. One that runs out of steps may have up to 50 meV left. The size correction (after Kumagai and Oba) uses a static permittivity of 27.", "Only the nearest neighbours are listed, so longer bonds may be left out.", "A shallow level's depth isn't the hybrid's own, since the model takes its mass and permittivity from the study in r²SCAN.", "The remaining notes are on the crystal's structure and ground state.", "Without spin–orbit coupling, the gap in r²SCAN of a compound of Pb, Bi or Po can be far wider than the real one, as it is in PbTe and Bi₂Te₃.", "With spin–orbit coupling a gap in r²SCAN is usually too narrow, so it needn't be nearer the real one than the gap without."], "caution": "Some of these results are doubtful; see the notes after them.", "structure": {"cell": {"a": 6.345}, "sites": [["Bi", "4a", 0.3703, 0.3703, 0.3703], ["Ir", "4a", 0.0132, 0.0132, 0.0132], ["Se", "4a", 0.6208, 0.6208, 0.6208]], "relaxed_in": "r²SCAN", "starting_structure": "a calculated one from the Materials Project"}, "values": {"host_band_gap_eV": 1.18, "stable_charges": [1, 0], "further_charges_may_be_stable": true, "transition_levels": [{"charges": "+1/0", "above_valence_band_eV": 1.18, "below_conduction_band_eV": 0.0, "kind": "shallow donor"}]}, "ground_state": {"method": "r²SCAN", "program": "our DFT code", "energy_above_hull_meV_per_atom": 0, "magnetic_order": "none"}, "notes_on_the_results": {"notes": ["VASP then ran HSE06 on two of the defect's structures and on the perfect cell, with the atoms held. Those are the states that were stable in r²SCAN or might become so, and the hybrid hasn't tested any other charge. The valence-band top is the perfect cell's highest level, moved by r²SCAN's step from its k-point to the true top, and the gap of 1.2 eV is HSE06's by our DFT code. These values leave out spin–orbit coupling, which narrows the ground state's gap by 0.16 eV.", "As the Fermi level rises through the gap, the defect's charge goes from +1 to 0. (+1/0) is shallow: no deeper state of its electron was found, and a hydrogen-like model with a calculated band mass of 0.5 free-electron masses binds it by under 0.01 eV. No negative state was found to be stable in the gap.", "Counting from the valence-band top, the study from r²SCAN's energies, in the same gap, has (+1/0) shallow, under 0.01 eV from the conduction-band bottom by a hydrogen-like model.", "At a charge of +1, it has 3 Ir at 2.58 to 2.65 Å and 1 Bi at 2.84 Å, where Se had 3 Ir at 2.57 Å and 1 Bi at 2.75 Å.", "In HSE06 some of the charge is in a band at a charge of 0, so that state is left out.", "This method can miss carriers that trap themselves on low-spin Co in its oxides, so it may miss one on Ir here, and a shallow level may in truth be deep. At a charge of −1 the extra electrons spread widely from each of the search's usual starting structures that settled in PBEsol, whose conduction band lies too low. A DX centre isn't ruled out.", "These further numbers aren't settled. A state at a charge of 0 isn't counted, since some of the charge is in a band. If it is counted, then by HSE06's own states, at +1 and 0, (+1/0) lies 0.01 eV below the conduction-band bottom. The energy of so spread an electron depends on the cell. At its one k-point, the perfect crystal's lowest empty level lies 0.30 eV above the conduction-band bottom, and the electron gains up to 0.13 eV by exchange with itself."]}, "run_times": {"this_property": ["Our DFT code, HSE06 single point with band energies (12 atoms, 54 k-points, bands at 4 k-points): 85 s on 16 vCPUs (AMD EPYC).", "Our DFT code, HSE06 single point (12 atoms, 54 k-points): 32 s on 16 vCPUs (AMD EPYC).", "Our DFT code, r²SCAN single point with band energies (12 atoms, 5×5×5 k-mesh, bands at 4 k-points): 17 s on 4 vCPUs (AMD EPYC).", "Our DFT code, r²SCAN DFPT Γ-point phonons, permittivity and Born charges with their ground state (12 atoms, 5×5×5 k-mesh, further k-points of its own for the field's response): 78 s on 16 vCPUs (AMD EPYC).", "pydefect, finite-size charge corrections, 8 runs: 2 to 3 s each on 4 vCPUs, summing to 22 s.", "Its runs, timed or not, include those on the perfect crystal, and the semilocal search for the defect's structures."]}}